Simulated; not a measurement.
{"formula": "YTi2Rh3", "space_group": "P4/mmm", "property": "Bader charges", "method": {"name": "r²SCAN, with Bader's analysis of the density", "program": "our DFT code", "known_error": "In our tests on over 100 crystals, our DFT code's and VASP's mean charges of an element differed by 0.01 e in the median, and by about 0.3 e at most, in perchlorates, where our DFT code's match a calculation with all the electrons."}, "notes": ["Sites are numbered by element in the order of the structure's list, and are given only where an element's atoms differ by 0.05 e or more.", "A Bader charge is not an oxidation state: in a salt it's usually smaller, and in an alloy it also counts how the atoms share the space.", "Our own script averages the atoms' charges, and gives any maximum of the density on a bond between two like atoms of a non-metal or metalloid to those atoms.", "Electrons between the atoms, as in an electride, count as an atom's unless the density has a maximum there."], "values": {"mean_charges_e": {"Y": 1.5, "Ti": 1.5, "Rh": -1.5}, "charges_of_unlike_sites_e": {"Rh1": -1.37, "Rh2": -1.57}, "mean_basin_volumes_Å3": {"Y": 15.2, "Ti": 9.3, "Rh": 21.7}}, "structure": {"cell": {"a": 3.089, "c": 10.359}, "sites": [["Y", "1a", 0, 0, 0], ["Ti", "2g", 0, 0, 0.3438], ["Rh", "1d", 0.5, 0.5, 0.5], ["Rh", "2h", 0.5, 0.5, 0.2114]], "relaxed_in": "r²SCAN", "starting_structure": "a calculated one from the Alexandria database"}, "ground_state": {"method": "r²SCAN", "program": "our DFT code", "energy_above_hull_meV_per_atom": 11, "magnetic_order": "none"}, "run_times": {"this_property": ["Our DFT code, r²SCAN single point with Bader charges (6 atoms, 864 k-points): 16 s on 4 vCPUs (AMD EPYC)."]}}